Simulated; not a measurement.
{"formula": "RbPa2SbS8", "space_group": "Cm", "property": "refractive index and optical absorption", "method": {"name": "r²SCAN+rVV10 by independent particles, moved to HSE06's gap, without excitons, local fields, phonons or spin–orbit coupling", "program": "dft", "known_error": "In our tests on 54 crystals with direct gaps over 1.2 eV, it missed the refractive index measured below the gap by 3% on average, while Abbe numbers were about a quarter too high, and absorption near the edge was often only half the measured."}, "notes": ["The onsets share the error of HSE06's gap. In our three tests on gaps that end in an empty f level, HSE06 without spin–orbit coupling lay 0 to 1.1 eV above the measured optical gap.", "Coordinates of k are in the reciprocal axes of the conventional cell.", "The remaining notes are on the crystal's structure and ground state.", "Few compounds of Pa have been made, so a missing competing phase is likelier than usual.", "Without spin–orbit coupling, a narrow gap in r²SCAN+rVV10 of a compound of Sb, Te, Hg or Tl can be too wide as well as too narrow.", "With spin–orbit coupling a gap in r²SCAN+rVV10 is usually too narrow, so it needn't be nearer the real one than the gap without."], "caution": "Some of these results are doubtful; see the notes after them.", "structure": {"cell": {"a": 7.801, "b": 10.847, "c": 7.452, "beta": 105.94}, "sites": [["Rb", "2a", 0, 0, 0], ["Pa", "4b", 0.1162, 0.2501, 0.5016], ["Sb", "2a", 0.4534, 0, 0.8379], ["S", "2a", 0.1516, 0, 0.6306], ["S", "2a", 0.649, 0, 0.6344], ["S", "4b", 0.316, 0.149, 0.3024], ["S", "4b", 0.3155, 0.3988, 0.3208], ["S", "4b", 0.436, 0.2424, 0.7682]], "relaxed_in": "r²SCAN+rVV10", "starting_structure": "a guess, made by putting other elements into another crystal's structure, and relaxing or resizing it with learned potentials"}, "values": {"refractive_index_at_long_wavelengths": 2.88, "electronic_permittivity": 8.4, "refractive_index_at_589_nm": 3.52, "refractive_index_at_589_nm_by_polarisation": {"perpendicular to the ab plane": 2.71, "along a": 3.63, "along b": 4.21}, "birefringence_at_long_wavelengths": 0.888, "birefringence_at_589_nm": 1.503, "abbe_number": null, "onset_of_direct_absorption_at_1_per_μm_eV": 1.82, "onset_above_band_gap_eV": 0.03, "onset_of_direct_absorption_at_10_per_μm_eV": 2.06, "direct_absorption_at_589_nm_per_μm": 13, "efficiency_of_an_ideal_solar_cell_0.5_μm_thick_by_direct_absorption_percent": 26.1}, "ground_state": {"method": "r²SCAN+rVV10", "program": "dft", "energy_above_hull_meV_per_atom": 2, "magnetic_order": "none"}, "notes_on_the_results": {"notes": ["Every transition is moved up by 0.67 eV, which makes the least direct gap 1.82 eV, as in HSE06. The band gap in HSE06 is 1.79 eV, and without phonons nothing is absorbed between the two.", "The transition across r²SCAN+rVV10's least direct gap, at a point near k = (0, 0.5, 0), is weak: its Kane energy 2|p|²/m is 0.06 eV, as a mean over polarisations. The first transition at that point whose mean Kane energy is 1 eV or more lies 1.74 eV higher.", "Some polarisation reaches 1 per μm at 1.82 eV, and at 2.04 eV all of them do, a spread of 0.23 eV. The first polarisation lies along b and the last perpendicular to the ab plane, 90° apart.", "Up to 9 eV, the mean ε₂, smoothed by 0.1 eV, has peaks of 5.0 at 2.2 eV, 8.8 at 3.1 eV, 8.5 at 4.0 eV and 6.4 at 7.0 eV.", "Light of 589 nm lies above the direct gap, so the index there is the real part of a complex one, which we haven't tested and which can change fast with the wavelength. The mean index doesn't rise from 656 nm to 486, where it is 3.51 and 3.31, so it has no Abbe number.", "The mean indices, the absorption, its onsets and the efficiency are from n and k averaged over the three principal polarisations, whose permittivities are the eigenvalues of the complex tensor. The electronic permittivity is the mean of those eigenvalues in the static limit, and so needn't be the mean index squared. At 589 nm the three polarisations have indices of 2.71, 3.63 and 4.21, and coefficients 4πk/λ of 1.4, 7.4 and 30 per μm. The onsets that are given for single polarisations are for linear ones, which needn't be these. Where the polarisations differ much, a real film or powder can be far from their mean, depending on its grains' size and orientation.", "Sunlight (AM1.5G) offers 19.9 mA/cm² above the band gap of 1.79 eV, of which a film 500 nm thick on a mirror, with no reflection at its front, absorbs 19.1. With only the radiative loss of a perfect absorber with that gap, a film's efficiency would be 26.1%.", "Local fields, which are strong in a molecule or a molecular ion, would lower the index most along its bonds, and can halve the birefringence. If p, d or f levels of Pa and Sb form a band edge, spin–orbit coupling mixes them, which can brighten a weak or forbidden transition, though not one that parity forbids, and can shrink the spread between polarisations. r²SCAN+rVV10 misplaces the f levels of Pa, so the transitions from or to them are unreliable.", "Spin–orbit coupling, which is left out, narrows the least direct gap by 0.19 eV, and may move the onsets by as much."]}, "run_times": {"this_property": ["HSE06 single point with band energies (12 atoms, 48 k-points, bands at 7 k-points): 5.8 min on 16 vCPUs (Intel Xeon).", "r²SCAN+rVV10 single point with independent-particle optics (12 atoms, 63 k-points, 129 bands, k·p interpolation between the k-points): 2.1 min on 4 vCPUs (Intel Xeon).", "r²SCAN+rVV10 single point with independent-particle optics (12 atoms, 63 k-points, 1 k-point for the optics, 43 empty bands): 94 s on 4 vCPUs (Intel Xeon).", "Together these used 1.8 vCPU-hours."]}}